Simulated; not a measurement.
{"formula": "KV2O4(IO3)3", "space_group": "Ima2", "property": "relaxed structure and ground state", "method": {"name": "revPBE+D3", "program": "dft", "in_general": "The crystal is relaxed with density functional theory in a plane-wave PAW code, using revPBE+D3, with spin. That is revPBE, a GGA functional, with the D3(BJ) correction for dispersion forces. DFT starts from a learned potential's guess (PET-MAD or PET-OMat) where that lies near the starting structure, and from the starting structure too where the guess goes far. A few collinear magnetic orders are tried wherever a moment survives, and the relaxation keeps the starting symmetry unless such an order lowers it. All this is at 0 K, for perfectly ordered crystals, without zero-point energy, spin–orbit coupling or a Hubbard U."}, "structure": {"cell": {"a": 13.876, "b": 10.33, "c": 7.982}, "sites": [["K", "4b", 0.25, 0.1045, -0.0153], ["V", "8c", 0.1287, 0.0206, 0.4576], ["I", "4b", 0.25, 0.7234, 0.2133], ["I", "8c", 0.0078, 0.2489, 0.2218], ["O", "4a", 0, 0, 0.5057], ["O", "4b", 0.25, 0.5163, 0.8786], ["O", "4b", 0.25, 0.6564, 0.4242], ["O", "8c", 0.0318, 0.1547, 0.9067], ["O", "8c", 0.1007, 0.1144, 0.2537], ["O", "8c", 0.0997, 0.6544, 0.788], ["O", "8c", 0.1484, 0.6174, 0.1326], ["O", "8c", 0.1525, 0.1426, 0.5805]], "relaxed_in": "revPBE+D3", "starting_structure": "a measured one from the Crystallography Open Database", "before_relaxation": {"space_group": "Ima2", "cell": {"a": 14.136, "b": 10.201, "c": 8.064}, "sites": [["K", "4b", 0.25, 0.1102, 0], ["V", "8c", 0.1285, 0.0163, 0.4576], ["I", "4b", 0.25, 0.7178, 0.2138], ["I", "8c", 0.0088, 0.2446, 0.2306], ["O", "4a", 0, 0, 0.5167], ["O", "4b", 0.25, 0.5158, 0.8722], ["O", "4b", 0.25, 0.6489, 0.4195], ["O", "8c", 0.0384, 0.1574, 0.9034], ["O", "8c", 0.0968, 0.111, 0.2551], ["O", "8c", 0.0973, 0.6564, 0.8021], ["O", "8c", 0.1522, 0.6196, 0.1287], ["O", "8c", 0.1542, 0.1411, 0.5747]]}}, "values": {"volume_Å3_per_atom": 15.05, "density_g_per_cm3": 4.24, "formation_energy_eV_per_atom": -1.105, "band_gap_eV": 1.49, "least_direct_gap_eV": 1.49, "magnetic_order": "none"}, "measured": ["Measured at an unlisted temperature: a = 14.136 Å, b = 10.201 Å and c = 8.064 Å (Sun et al., Journal of the American Chemical Society, 2011; COD 4105915). The relaxed volume is 1.6% smaller. In the measured cell, the relaxed fractional coordinates put every atom within 0.13 Å of its measured place."], "notes_on_the_results": {"notes": ["Relaxed KV₂O₄(IO₃)₃: space group Ima2, 38 atoms in the primitive cell, 15.05 Å³ per atom, 4.24 g/cm³", "Neighbours: K has 10 O at 2.74 to 3.52 Å [2 more O at 3.89 Å]. V has 6 O (1 at 1.63, 4 at 1.84 to 2.01 and 1 at 2.29 Å) [VO₆ octahedron, uneven bonds, angles 78 to 100°]. I1 and I2 have 3 O at 1.81 to 1.91 Å [IO₃ trigonal pyramid]. O1 and O2 have 2 V at 1.84 Å (133 to 156° apart). O3 has 1 I at 1.82 Å and 1 K at 2.74 Å. O4 has 1 I at 1.81 Å and 1 K at 3.13 Å. O5 has 1 I at 1.91 Å, 1 V at 1.93 Å (I–O–V 128°) and 1 K at 2.99 Å. O6 has 1 I at 1.86 Å and 1 V at 2.29 Å (I–O–V 136°). O7 has 1 I at 1.90 Å and 1 V at 2.01 Å (I–O–V 138°). O8 has 1 V at 1.63 Å and 2 K at 3.04 and 3.52 Å. The shortest V–V distance is 3.37 Å.", "Formation energy: −1.105 eV per atom, from bcc K (space group Im-3m), bcc V (space group Im-3m), solid I₂ (space group Cmce) and O₂ molecules.", "Magnetism: no moments survive from a start with parallel spins.", "Band gap (revPBE+D3): 1.49 eV, direct, at the zone-boundary point k = (1, 0, 0). Here k is in the reciprocal axes of the conventional cell."]}, "run_times": {"this_calculation": ["The learned potential PET-OMat, first guess at the structure, which DFT may not use (38 atoms): 9 s on 4 vCPUs (Intel Xeon).", "revPBE+D3 single point (38 atoms, 3×3×3 k-mesh, spin-polarised): 88 s on 4 vCPUs (AMD EPYC).", "revPBE+D3 single point (38 atoms, 72 k-points): 16 s on 16 vCPUs (AMD EPYC).", "revPBE+D3 relaxation (38 atoms, 3×3×3 k-mesh, 10 steps): 81 s on 16 vCPUs (AMD EPYC).", "revPBE+D3 single point with band energies (38 atoms, 3×3×3 k-mesh, bands at 35 k-points): 19 s on 16 vCPUs (AMD EPYC).", "revPBE+D3 single point with band energies (38 atoms, 3×3×3 k-mesh, bands at 4 k-points): 23 s on 4 vCPUs (AMD EPYC).", "s-dftd3, D3 dispersion energies at several volumes (38 atoms): 1 s on 4 vCPUs (Intel Xeon).", "Together these used 39 vCPU-minutes."]}}